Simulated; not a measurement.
{"formula": "CrV6Sb3O24", "space_group": "R3", "property": "band gap", "method": {"name": "HSE06, without phonons or spin–orbit coupling, but for the values that name the coupling", "program": "dft", "known_error": "In our tests on 44 magnetic insulators of 3d metals, HSE06 missed the measured gap, mostly an edge of absorption, by 0.7 eV on average, and was usually too wide."}, "notes": ["The least direct gap is taken within one spin.", "HSE06's band edges were sought on its k-mesh, at points where the ground state's bands lie at or near their edges, and where its own levels pointed to a narrower gap. So a place that symmetry doesn't fix is usually taken from those bands, and is only rough.", "Excitations within a partly filled d shell can absorb light far below this gap.", "That is with the moments along c, and is only an estimate, since a magnet's band edges may be other states in the two methods.", "Coordinates of k are in the reciprocal axes of the conventional cell.", "The remaining notes are on the crystal's structure and ground state.", "r²SCAN+U can choose the wrong magnetic order, or give one to a crystal that really has none."], "caution": "The crystal's structure or ground state is in some doubt; see the notes after the results.", "structure": {"cell": {"a": 8.875, "c": 23.284}, "sites": [["Cr", "3a", 0, 0, -0.0045], ["V", "9b", 0.002, 0.2825, 0.1036], ["V", "9b", 0.0074, 0.7197, 0.6029], ["Sb", "3a", 0, 0, 0.2091], ["Sb", "3a", 0, 0, 0.4985], ["Sb", "3a", 0, 0, 0.7133], ["O", "9b", 0.071, 0.8628, 0.2558], ["O", "9b", -0.0154, 0.1692, 0.7629], ["O", "9b", 0.01, 0.1842, 0.0445], ["O", "9b", 0.0792, 0.8711, 0.5476], ["O", "9b", 0.1971, 0.4617, 0.8265], ["O", "9b", 0.1546, 0.6611, 0.6123], ["O", "9b", 0.2073, 0.4588, 0.1169], ["O", "9b", 0.1553, 0.6724, 0.3318]], "relaxed_in": "r²SCAN+U (U = 1 eV on Cr and 1 eV on V)", "starting_structure": "a guess, made by putting other elements into another crystal's structure, and relaxing or resizing it with learned potentials"}, "values": {"band_gap_eV": 3.46, "gap_type": "between opposite spins", "valence_top_at": "near k = (0, 0, 1.14)", "conduction_bottom_at": "zone-boundary point k = (0, 0, 1.5)", "least_direct_gap_eV": 3.58, "least_direct_gap_at": "near k = (0, 0, 0.99)", "band_gap_with_spin_orbit_eV": 3.45, "sizes_of_the_largest_moments_within_atomic_spheres_μB": {"Cr": 2.38}}, "ground_state": {"method": "r²SCAN+U", "program": "dft", "energy_above_hull_meV_per_atom": 0, "band_gap_eV": 2.27, "band_gap_with_spin_orbit_eV": 2.26, "magnetic_order": "ferromagnetic", "kind_of_order_is_decided_in_this_method": false}, "notes_on_the_results": {"notes": ["The valence top is in the majority spin, and the conduction bottom in the other.", "At their nearest, the two edges' k-points lie 0.10 Å⁻¹ apart.", "The gap with spin–orbit coupling is HSE06's, less the 0.01 eV that the coupling takes from the gap in r²SCAN+U on this structure.", "The remaining notes are on the crystal's structure and ground state.", "The crystal's relaxation moved far from the starting structure.", "The magnetic order is undecided, since the lowest states are too close to rank with confidence. The spins lie 8.9 Å or more apart and hardly couple, so they would be paramagnetic at all but the lowest temperatures.", "The gap depends on the order: in r²SCAN+U and on the same k-points, another state, with opposed spins and no net moment, has a gap that is 0.06 eV wider."]}, "run_times": {"this_property": ["HSE06 single point with band energies (34 atoms, 16 k-points, bands at 4 k-points, spin-polarised): 3.2 min on 16 vCPUs (AMD EPYC)."]}}